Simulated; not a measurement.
{"formula": "Pb2NiCl6", "space_group": "P2_1/c", "property": "relaxed structure and formation energy", "method": {"name": "r²SCAN+U+rVV10 (U = 2.4 eV on Ni)", "program": "dft", "known_error": "On oxides and halides with a U in our tests, it missed measured formation enthalpies by 0.03 eV per atom and volumes by 2% on average. Its competing phases and elements may have used any of our builds. Put on one zero, their energies agreed within 0.13 meV per atom in nine of ten, but about one magnetic run in fifty ended in another state."}, "notes": ["A learned potential took the relaxation's first steps, and DFT finished it. No distortion of lower symmetry was looked for, except any that an order of spins or orbitals brings, so the crystal may be unstable against one.", "The values with spin–orbit coupling rest on a further run, with no atom moved and the spins started along c. All the others leave it out. In our tests on four compounds of Pb, formation energies lay 0.12 eV per atom below measured enthalpies on average without the coupling, and 0.03 below with it.", "The hull is built from a list of measured and predicted phases of these elements, in the same method. Most of those were relaxed by a learned potential and then loosely by DFT, which in a few left the potential's cell as it was.", "The energies of the metals with a U, and of O₂, F₂ and Cl₂, each have a shift that is fitted to measured formation enthalpies.", "A label such as Cl1 counts that element's sites, in the structure's order.", "The formation energy is relative to fcc Pb, Ni's fitted energy and Cl₂'s fitted energy.", "In our tests on five chlorides and bromides, the gap in r²SCAN with a U was up to 1.5 eV too narrow.", "With spin–orbit coupling a gap in r²SCAN+U+rVV10 is usually too narrow, so it needn't be nearer the real one than the gap without.", "r²SCAN+U+rVV10 can choose the wrong magnetic order, or give one to a crystal that really has none."], "caution": "Some of these results are doubtful; see the notes after them.", "values": {"formation_energy_eV_per_atom": -1.263, "energy_above_hull_meV_per_atom": 9, "band_gap_eV": 3.29, "gap_is_direct": false, "least_direct_gap_eV": 3.37, "density_g_per_cm3": 5.25, "volume_Å3_per_atom": 24.09, "magnetic_order": "antiferromagnetic", "kind_of_order_is_decided_in_this_method": false, "net_moment_μB_per_formula_unit": 0.0, "formation_energy_with_spin_orbit_eV_per_atom": -1.19, "band_gap_with_spin_orbit_eV": 3.13, "dimensions_of_bonding": 3, "is_polar": false, "nearest_neighbours_Å": {"Ni–Cl": 2.39, "Pb–Cl": 2.87}, "neighbours": {"Pb": "8 Cl at 2.87 to 3.12 Å", "Ni": "6 Cl (2 at 2.39, 2 at 2.41 and 2 at 2.44 Å) [NiCl₆ octahedron]", "Cl1": "1 Ni at 2.39 Å and 2 Pb at 2.87 and 2.90 Å", "Cl2": "1 Ni at 2.44 Å and 3 Pb (1 at 3.02, 1 at 3.09 and 1 at 3.12 Å)", "Cl3": "1 Ni at 2.41 Å and 3 Pb (1 at 2.92, 1 at 3.08 and 1 at 3.09 Å)"}, "shortest_distances_of_other_pairs_Å": {"Pb–Ni": 3.72}, "lowest_mixture_of_other_formulas": [{"formula": "PbCl2", "space_group": "Pnma", "share_of_atoms": 0.667, "formation_energy_eV_per_atom": -1.389, "structure_is_from": "the Materials Project"}, {"formula": "NiCl2", "space_group": "R-3m", "share_of_atoms": 0.333, "formation_energy_eV_per_atom": -1.039, "structure_is_from": "the Materials Project"}], "energy_above_that_mixture_meV_per_atom": 9}, "structure": {"cell": {"a": 6.423, "b": 7.379, "c": 11.057, "beta": 124.17}, "sites": [["Pb", "4e", 0.275, 0.1007, 0.7476], ["Ni", "2a", 0, 0, 0], ["Cl", "4e", 0.1462, 0.0241, 0.2512], ["Cl", "4e", 0.2131, 0.7085, 0.0516], ["Cl", "4e", 0.3627, 0.1665, 0.0481]], "relaxed_in": "r²SCAN+U+rVV10 (U = 2.4 eV on Ni)", "before_relaxation": {"source": "a calculated one from the Alexandria database", "space_group": "P2_1/c", "cell": {"a": 6.636, "b": 7.509, "c": 11.192, "beta": 124.66}, "sites": [["Pb", "4e", 0.2657, 0.1009, 0.7454], ["Ni", "2a", 0, 0, 0], ["Cl", "4e", 0.1366, 0.0274, 0.2472], ["Cl", "4e", 0.207, 0.7102, 0.0534], ["Cl", "4e", 0.3554, 0.1577, 0.0501]]}}, "notes_on_the_results": {"notes": ["The lowest orders that were compared lie within 1 meV per magnetic atom of each other, so in this method the crystal would order only below about 10 K, if at all, unless other pairs of spins couple more strongly.", "Through its 8 Cl, Pb shares a face with 1 Ni, edges with 4 Pb and 2 Ni, and corners with 6 Pb and 1 Ni. Through its 6 Cl, Ni shares faces with 2 Pb, edges with 4 Pb, and corners with 2 Pb.", "Another structure of this formula, one built by analogy with a form of Pb₂PdCl₆, in space group P2_1/c too but with its atoms arranged differently, lies 31 meV per atom above the crystal.", "The magnetic order is undecided, since the lowest states are too close to rank with confidence.", "The gap depends on the order: in r²SCAN+U+rVV10 and on the same k-points, another state, with a net moment of 2.0 μB per formula unit, has a gap that is 0.08 eV narrower.", "Occupations of the d shells' natural orbitals, out of 1 for each spin, with U = 2.4 eV on Ni: Ni, majority 1.00 × 5 and minority 1.00 × 3, 0.18, 0.17.", "The band gap is indirect, from a point near k = (0.06, 0.36, −0.03) to the zone-boundary point k = (0.5, 0.5, −0.5). The least direct gap lies at a point near k = (0.08, 0.41, −0.04). Here k is in the reciprocal axes of the conventional cell."]}, "run_times": {"relaxation_and_ground_state": ["The learned potential PET-OMat, first guess at the structure, which DFT may not use (18 atoms): 9 s on 4 vCPUs (Intel Xeon).", "r²SCAN+U+rVV10 single point, 10 runs (spin-polarised): from 7 s (18 atoms, 24 k-points) to 38 s (18 atoms, 96 k-points) on 16 vCPUs, summing to 2.7 min.", "r²SCAN+U+rVV10 single point, 4 runs (18 atoms, light settings): from 17 s (18 k-points) to 25 s (18 k-points, spin-polarised) on 4 vCPUs (Intel Xeon), summing to 85 s.", "r²SCAN+U+rVV10 relaxation (18 atoms, 24 k-points, spin-polarised, 6 steps): 44 s on 16 vCPUs (Intel Xeon).", "r²SCAN+U+rVV10 single point with band energies, 5 runs (18 atoms, spin-polarised): from 14 s (18 k-points, bands at 21 k-points) to 67 s (96 k-points, bands at 106 k-points) on 16 vCPUs (Intel Xeon), summing to 3.9 min.", "r²SCAN+U+rVV10+SOC single point with band energies, 2 runs (18 atoms, 18 k-points): 36 s (with a search for the band edges over many further k-points) and 66 s (bands at 21 k-points) on 16 vCPUs (Intel Xeon).", "Together these used 2.5 vCPU-hours."]}}